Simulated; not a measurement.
{"formula": "FeCo5Ga2", "space_group": "I4/mmm", "property": "magnetic ground state among collinear orders", "method": {"name": "r²SCAN", "program": "dft", "known_error": "On metals of V to Ni other than oxides and halides in our tests, it told rightly whether a magnet has a net moment or is an antiferromagnet in 82 of 96, made strong magnets' net moments 14% too large on average, and gave moments to 13 of 22 that have no magnetic order. Its competing phases and elements may have used any of our builds. Put on one zero, their energies agreed within 0.13 meV per atom in nine of ten, but about one magnetic run in fifty ended in another state."}, "notes": ["The moments are spins alone, and a site's is that within a sphere whose radius is about 0.4 of its atom's shortest bond.", "A label such as Co1 counts that element's sites, in the structure's order.", "Moments that are too large can reverse the polarisation's sign, as they do in iron.", "r²SCAN puts the magnetic metals Cr, Fe and Co too low in energy beside many of their compounds, so one that has been made can seem unstable, most of all where that element is among its competing phases.", "In our tests r²SCAN made most magnetic metals' net moments too large, a few by over half. A weak moment can be several times too large, and even a large one may not be real."], "caution": "Some of these results are doubtful; see the notes after them.", "structure": {"cell": {"a": 4.046, "c": 11.315}, "sites": [["Fe", "2a", 0, 0, 0], ["Co", "2b", 0, 0, 0.5], ["Co", "8g", 0, 0.5, 0.119], ["Ga", "4e", 0, 0, 0.2499]], "relaxed_in": "r²SCAN", "starting_structure": "a calculated one from the Alexandria database"}, "values": {"magnetic_order": "ferromagnetic", "kind_of_order_is_decided_in_this_method": true, "net_moment_μB_per_formula_unit": 10.92, "magnetisation_T": 1.37, "site_moments_μB": {"Fe": 3.04, "Co1": 2.24, "Co2": 1.59, "Ga": -0.05}, "spin_polarisation_at_fermi_level_percent": -17, "list_of_orders": [{"order": "parallel spins", "energy_meV_per_magnetic_atom": 0}, {"order": "spins opposed in none of the Co2–Fe pairs at 2.43 Å, none of the Co2–Co2 pairs at 2.70 Å and all at 2.97 Å", "energy_meV_per_magnetic_atom": 24}, {"order": "spins opposed in half of the Co2–Fe pairs at 2.43 Å, none of the Co2–Co2 pairs at 2.70 Å and none at 2.97 Å", "energy_meV_per_magnetic_atom": 228}, {"order": "Co opposed to Fe (spins opposed in all of the Co2–Fe pairs at 2.43 Å, none of the Co2–Co2 pairs at 2.70 Å and none at 2.97 Å)", "energy_meV_per_magnetic_atom": 276}]}, "ground_state": {"method": "r²SCAN", "program": "dft", "energy_above_hull_meV_per_atom": 40}, "notes_on_the_results": {"notes": ["By their coarse meshes of k-points, the list's energies can be several meV off.", "The polarisation is averaged over about 0.1 eV, and is negative since it favours the minority spin.", "This is the lowest state found from 19 collinear starts. The list's distances and energies, per Fe or Co atom, are from rougher runs with fewer k-points, on the structure relaxed from parallel spins. With the two compared states relaxed and with the full k-points, the best other state lies 22 meV per Fe or Co atom higher. The list leaves out further states, from +229 up."]}}